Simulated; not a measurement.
{"material": "amorphous HfO₂ on Si", "family": "amorphous oxides melted in DFT on cubic channels", "design": {"channel": "Si", "host": "Hf", "guest": null, "share": 0.5, "nitrogen": 0}, "what": "one periodic stack of amorphous HfO₂ and Si(001), with two interfaces", "formula": "Hf37O90Si88", "method": "A stack is periodic, with two abrupt interfaces on Si(001), and has no native oxide, interlayer, hydrogen or fixed charge. The insulator has just enough extra anions to take the electrons of the faces' cut bonds. The insulator was first melted and quenched between the faces by the learned potential PET-MAD. It was melted again by Langevin dynamics in r²SCAN (420 eV, Γ point, steps of 3 fs, every mass set to 25 u), for 3.6 ps at 4500 K, and cooled over 8.1 ps. The channel was held as the potential had left it, and its outer three planes were freed below 1100 K. Then r²SCAN relaxed it for up to about eight steps at one k-point, with the channel's inner planes held, and lined up the two sides by the potentials at their atoms. The insulator's edges are medians over 6 cells of the glass alone, which PET-MAD quenched and r²SCAN relaxed. They are from PBE0 with 1/ε∞ of exact exchange, in one snapshot of PET-MAD's zero-point and 300 K vibrations. The channel's edges are HSE06's at r²SCAN's lattice, with the valence edge raised as spin–orbit coupling raises r²SCAN's. The code is our DFT code, but for the channel's lattice and spin–orbit shift and the glass's ε∞, which are VASP's.", "check_against_measurements": {"summary": "This method failed its check, on eight pairs whose measured values were already known, all by internal photoemission in one group. The insulator's conduction edge over the channel's valence edge was 0.46 eV off about its mean miss (root mean square), where 0.35 was asked. The same stacks gave about 0.6 without the DFT melt, and one value for every pair would give 0.22. The edge lay 0.4 eV too low on silicon, on average, with ZrO₂'s 0.9 eV too low, and 0.4 eV too high on Ge and GaAs. Barriers for holes weren't scored. The channel's gap, which the barrier for electrons subtracts, is unchecked, as are the density, the permittivity and the bonds.", "properties": {}}, "caveats": ["The channel's faces keep much of the shape that the potential gave them. In trials, about three quarters of silicon's bonds to the insulator outlasted the DFT melt, and a third of Ge's and GaAs's. A silica-rich glass may melt only in part, as half or more of a silica layer's bonds outlasted it too.", "A stack has a gap if r²SCAN gives it over 0.3 eV at its one k-point. The others are averaged in, and the mean is unsound if they are the majority.", "By our own rule, a cell is partly crystallised if its cations' strongest Bragg peak is over half a perfect crystal's. Glassy ones have 0.15 to 0.4 of it, and some lie between.", "The hybrid's gaps of these glasses can miss those of real films by about 2 eV either way. Silica's is 9.9 eV against a measured 8.9 (Afanas'ev and Stesmans, 2000)."], "against_photoemission": "In this design's mean, the insulator's conduction edge over the channel's valence edge is 0.22 eV below the median of 3 series of measurements (whose values span 0.1 eV), and the barrier for holes is 0.84 eV above the median of 6 series of measurements (whose values span 0.6 eV). Without the DFT melt, the insulator's conduction edge over the channel's valence edge is 0.30 eV below the median of 3 series of measurements (whose values span 0.1 eV), and the barrier for holes is 0.92 eV above the median of 6 series of measurements (whose values span 0.6 eV).", "this_stack": {"electron_barrier_ev": 1.665, "hole_barrier_ev": 3.45, "r2scan_gap_at_one_k_point_ev": 1.303}, "mean_of_all_stacks": {"electron_barrier_ev": 1.695, "hole_barrier_ev": 3.421, "percent_with_a_gap": 100.0}, "partly_crystallised": false, "strongest_bragg_peak_of_the_cations": 0.186, "mean_atom_of_the_channel_faces": {"bonds_to_insulator_anions": 2.0, "bonds_to_insulator_cations": 0.0, "bonds_along_the_face": 0.0, "share_with_under_four_bonds": 0.062}, "largest_force_left_ev_angstrom": 0.096, "without_the_dft_melt": {"electron_barrier_ev": 1.593, "hole_barrier_ev": 3.521}, "share_of_face_bonds_that_outlasted_the_dft_melt": 0.84, "share_of_insulator_bonds_that_outlasted_it": 0.12, "oxygen_oxygen_bonds": 0, "structure_from_learned_potential": {"lattice_angstrom": [[10.88, 0.0, 0.0], [0.0, 10.88, 0.0], [0.0, 0.0, 32.081]], "sites_fractional": [["Si", 0.0105, 0.0269, 0.4163], ["Si", 0.239, 0.2329, 0.4237], ["Si", 0.0192, 0.5328, 0.4247], ["Si", 0.2218, 0.7444, 0.4244], ["Si", 0.5285, 0.0317, 0.4254], ["Si", 0.7374, 0.238, 0.4253], ["Si", 0.5269, 0.5303, 0.4262], ["Si", 0.7313, 0.7414, 0.4282], ["Si", 0.1292, 0.3836, 0.3846], ["Si", 0.3827, 0.1296, 0.3818], ["Si", 0.12, 0.877, 0.379], ["Si", 0.3756, 0.6337, 0.3856], ["Si", 0.6286, 0.3829, 0.3834], ["Si", 0.8675, 0.1338, 0.3781], ["Si", 0.6264, 0.8805, 0.3837], ["Si", 0.8723, 0.6333, 0.3833], ["Si", 0.0037, 0.2578, 0.3398], ["Si", 0.2543, 0.0025, 0.3395], ["Si", 0.9964, 0.7506, 0.3383], ["Si", 0.2551, 0.5047, 0.3411], ["Si", 0.5039, 0.2572, 0.3398], ["Si", 0.7496, 0.9986, 0.3386], ["Si", 0.4998, 0.7546, 0.3409], ["Si", 0.7538, 0.5022, 0.34], ["Si", 0.125, 0.125, 0.2967], ["Si", 0.375, 0.375, 0.2967], ["Si", 0.125, 0.625, 0.2967], ["Si", 0.375, 0.875, 0.2967], ["Si", 0.625, 0.125, 0.2967], ["Si", 0.875, 0.375, 0.2967], ["Si", 0.625, 0.625, 0.2967], ["Si", 0.875, 0.875, 0.2967], ["Si", 0.0, 0.0, 0.2543], ["Si", 0.25, 0.25, 0.2543], ["Si", 0.0, 0.5, 0.2543], ["Si", 0.25, 0.75, 0.2543], ["Si", 0.5, 0.0, 0.2543], ["Si", 0.75, 0.25, 0.2543], ["Si", 0.5, 0.5, 0.2543], ["Si", 0.75, 0.75, 0.2543], ["Si", 0.125, 0.375, 0.212], ["Si", 0.375, 0.125, 0.212], ["Si", 0.125, 0.875, 0.212], ["Si", 0.375, 0.625, 0.212], ["Si", 0.625, 0.375, 0.212], ["Si", 0.875, 0.125, 0.212], ["Si", 0.625, 0.875, 0.212], ["Si", 0.875, 0.625, 0.212], ["Si", 0.0, 0.25, 0.1696], ["Si", 0.25, 0.0, 0.1696], ["Si", 0.0, 0.75, 0.1696], ["Si", 0.25, 0.5, 0.1696], ["Si", 0.5, 0.25, 0.1696], ["Si", 0.75, 0.0, 0.1696], ["Si", 0.5, 0.75, 0.1696], ["Si", 0.75, 0.5, 0.1696], ["Si", 0.125, 0.125, 0.1272], ["Si", 0.375, 0.375, 0.1272], ["Si", 0.125, 0.625, 0.1272], ["Si", 0.375, 0.875, 0.1272], ["Si", 0.625, 0.125, 0.1272], ["Si", 0.875, 0.375, 0.1272], ["Si", 0.625, 0.625, 0.1272], ["Si", 0.875, 0.875, 0.1272], ["Si", 0.9993, 0.0005, 0.0825], ["Si", 0.2467, 0.2516, 0.0824], ["Si", 0.0055, 0.4941, 0.0844], ["Si", 0.2554, 0.7447, 0.0855], ["Si", 0.4992, 0.9992, 0.0868], ["Si", 0.7587, 0.2395, 0.0856], ["Si", 0.4998, 0.4996, 0.0846], ["Si", 0.7508, 0.7501, 0.0842], ["Si", 0.1225, 0.372, 0.0356], ["Si", 0.3728, 0.1176, 0.0442], ["Si", 0.1291, 0.8683, 0.0449], ["Si", 0.3784, 0.6236, 0.0399], ["Si", 0.6263, 0.3631, 0.0485], ["Si", 0.8751, 0.1203, 0.0359], ["Si", 0.6202, 0.8764, 0.0438], ["Si", 0.8801, 0.6216, 0.0445], ["Si", 0.9663, 0.2742, 0.9908], ["Si", 0.2675, 0.9733, 0.0022], ["Si", 0.0238, 0.7278, 0.003], ["Si", 0.2316, 0.5259, 0.9969], ["Si", 0.5171, 0.2271, 0.0056], ["Si", 0.7154, 0.0159, 0.998], ["Si", 0.4812, 0.7746, 0.9991], ["Si", 0.7633, 0.4749, 0.0093], ["Hf", 0.9357, 0.8078, 0.9042], ["O", 0.0009, 0.805, 0.5335], ["O", 0.4381, 0.7291, 0.515], ["O", 0.4642, 0.9026, 0.671], ["O", 0.7363, 0.5441, 0.8163], ["O", 0.0374, 0.2923, 0.5146], ["O", 0.482, 0.088, 0.6222], ["Hf", 0.7988, 0.6791, 0.7249], ["O", 0.7694, 0.4116, 0.8923], ["Hf", 0.3791, 0.9247, 0.6131], ["Hf", 0.1144, 0.9322, 0.5737], ["O", 0.647, 0.81, 0.7205], ["O", 0.8061, 0.795, 0.7777], ["O", 0.4851, 0.3448, 0.7314], ["O", 0.9857, 0.2061, 0.8524], ["O", 0.5455, 0.2275, 0.5348], ["O", 0.6716, 0.8891, 0.6343], ["Hf", 0.0484, 0.6239, 0.5171], ["Hf", 0.646, 0.9307, 0.7699], ["O", 0.6185, 0.1285, 0.9876], ["Hf", 0.3649, 0.3448, 0.9162], ["O", 0.1862, 0.4853, 0.7795], ["Hf", 0.6603, 0.5506, 0.9144], ["Hf", 0.5963, 0.0912, 0.5675], ["Hf", 0.3628, 0.8939, 0.5084], ["O", 0.6294, 0.6356, 0.44], ["O", 0.8021, 0.0201, 0.6916], ["O", 0.7513, 0.0065, 0.5451], ["O", 0.7466, 0.2747, 0.7293], ["O", 0.2257, 0.0246, 0.8689], ["O", 0.1192, 0.1301, 0.4287], ["Hf", 0.618, 0.297, 0.8614], ["O", 0.4287, 0.5688, 0.7949], ["O", 0.3725, 0.8746, 0.986], ["O", 0.7616, 0.691, 0.6633], ["Hf", 0.4284, 0.7137, 0.8367], ["O", 0.1214, 0.7889, 0.8976], ["Hf", 0.8817, 0.1362, 0.5964], ["O", 0.3675, 0.6961, 0.894], ["O", 0.2118, 0.2551, 0.9093], ["O", 0.9334, 0.8099, 0.7079], ["O", 0.7096, 0.1244, 0.6199], ["O", 0.9514, 0.9347, 0.6129], ["O", 0.5831, 0.0698, 0.7279], ["O", 0.9305, 0.5726, 0.7542], ["O", 0.8116, 0.2869, 0.4646], ["O", 0.6347, 0.1324, 0.4383], ["Hf", 0.8264, 0.4179, 0.777], ["Hf", 0.8943, 0.1795, 0.7076], ["Hf", 0.5911, 0.227, 0.7637], ["O", 0.9664, 0.9932, 0.8976], ["O", 0.212, 0.9873, 0.6214], ["O", 0.4453, 0.2948, 0.9685], ["Hf", 0.5192, 0.5168, 0.742], ["O", 0.0467, 0.5129, 0.9035], ["Hf", 0.3671, 0.6459, 0.5617], ["O", 0.9445, 0.7184, 0.8451], ["O", 0.1202, 0.64, 0.4418], ["O", 0.0362, 0.9966, 0.8152], ["O", 0.1317, 0.6353, 0.9825], ["O", 0.4975, 0.3277, 0.8108], ["O", 0.9442, 0.2065, 0.6505], ["O", 0.9661, 0.5065, 0.4712], ["O", 0.9939, 0.0593, 0.5466], ["Hf", 0.3184, 0.4015, 0.81], ["O", 0.2479, 0.8246, 0.4651], ["O", 0.4805, 0.6129, 0.6943], ["Hf", 0.8709, 0.3855, 0.5174], ["O", 0.967, 0.2912, 0.7586], ["O", 0.7013, 0.5217, 0.7372], ["O", 0.2071, 0.6689, 0.8364], ["O", 0.2387, 0.232, 0.8027], ["Hf", 0.8441, 0.8692, 0.6558], ["O", 0.5822, 0.8009, 0.8073], ["Hf", 0.1614, 0.8593, 0.8385], ["O", 0.262, 0.2388, 0.4731], ["Hf", 0.1095, 0.1453, 0.497], ["O", 0.2046, 0.588, 0.5412], ["O", 0.956, 0.7925, 0.9646], ["O", 0.9885, 0.2399, 0.941], ["O", 0.7023, 0.4617, 0.5185], ["O", 0.5001, 0.9415, 0.8885], ["O", 0.5546, 0.7386, 0.9563], ["Hf", 0.8731, 0.9219, 0.5102], ["O", 0.3399, 0.8757, 0.8214], ["O", 0.4559, 0.4903, 0.565], ["O", 0.4455, 0.737, 0.6136], ["O", 0.7333, 0.9441, 0.9537], ["O", 0.8641, 0.384, 0.9866], ["O", 0.9614, 0.4459, 0.8257], ["Hf", 0.5393, 0.4036, 0.5206], ["O", 0.7218, 0.1554, 0.88], ["Hf", 0.9504, 0.377, 0.885], ["Hf", 0.0597, 0.5979, 0.8006], ["O", 0.7838, 0.6926, 0.9073], ["O", 0.7719, 0.8909, 0.8678], ["O", 0.7252, 0.2867, 0.8083], ["O", 0.942, 0.5312, 0.5502], ["O", 0.1918, 0.0333, 0.9635], ["O", 0.2186, 0.02, 0.5271], ["O", 0.4696, 0.9783, 0.4674], ["O", 0.2839, 0.495, 0.9495], ["Hf", 0.9584, 0.9092, 0.7627], ["O", 0.5412, 0.0706, 0.8047], ["O", 0.2663, 0.8213, 0.5669], ["O", 0.7924, 0.8092, 0.4691], ["O", 0.804, 0.0231, 0.7897], ["O", 0.0861, 0.7889, 0.7812], ["O", 0.454, 0.2063, 0.8801], ["Hf", 0.5631, 0.7454, 0.6626], ["O", 0.9725, 0.0129, 0.4667], ["O", 0.471, 0.9595, 0.5575], ["O", 0.8292, 0.2694, 0.5634], ["O", 0.4715, 0.4565, 0.4653], ["O", 0.5913, 0.6868, 0.8725], ["O", 0.2887, 0.4561, 0.8672], ["Hf", 0.633, 0.8478, 0.9133], ["Hf", 0.8463, 0.0607, 0.8527], ["Hf", 0.0696, 0.1797, 0.7942], ["O", 0.0236, 0.0715, 0.7391], ["Hf", 0.7524, 0.7115, 0.8343], ["O", 0.6751, 0.5304, 0.9735], ["Hf", 0.4114, 0.0455, 0.8507], ["Hf", 0.6043, 0.0368, 0.6657], ["O", 0.53, 0.4323, 0.8952], ["Hf", 0.1176, 0.1053, 0.914], ["Hf", 0.2083, 0.6137, 0.9002]]}, "structure_after_r2scan_melt": {"lattice_angstrom": [[10.88, 0.0, 0.0], [0.0, 10.88, 0.0], [0.0, 0.0, 32.081]], "sites_fractional": [["Si", 0.0252, 0.0271, 0.4176], ["Si", 0.248, 0.2367, 0.4243], ["Si", 0.029, 0.5279, 0.4279], ["Si", 0.2334, 0.7423, 0.4289], ["Si", 0.5239, 0.0158, 0.4236], ["Si", 0.7194, 0.2362, 0.4245], ["Si", 0.5153, 0.5283, 0.4244], ["Si", 0.732, 0.7251, 0.426], ["Si", 0.1292, 0.377, 0.385], ["Si", 0.3802, 0.1237, 0.3816], ["Si", 0.1309, 0.8757, 0.3815], ["Si", 0.3768, 0.6369, 0.3846], ["Si", 0.6204, 0.3803, 0.3822], ["Si", 0.8718, 0.1358, 0.3811], ["Si", 0.6299, 0.8725, 0.3832], ["Si", 0.8762, 0.6202, 0.3846], ["Si", 0.0023, 0.2567, 0.3397], ["Si", 0.2551, 0.9996, 0.3383], ["Si", 0.9984, 0.749, 0.341], ["Si", 0.2516, 0.5017, 0.3414], ["Si", 0.498, 0.2533, 0.3382], ["Si", 0.7507, 0.9992, 0.3392], ["Si", 0.4989, 0.7539, 0.3398], ["Si", 0.7532, 0.4982, 0.3406], ["Si", 0.125, 0.125, 0.2967], ["Si", 0.375, 0.375, 0.2967], ["Si", 0.125, 0.625, 0.2967], ["Si", 0.375, 0.875, 0.2967], ["Si", 0.625, 0.125, 0.2967], ["Si", 0.875, 0.375, 0.2967], ["Si", 0.625, 0.625, 0.2967], ["Si", 0.875, 0.875, 0.2967], ["Si", 0.0, 0.0, 0.2543], ["Si", 0.25, 0.25, 0.2543], ["Si", 0.0, 0.5, 0.2543], ["Si", 0.25, 0.75, 0.2543], ["Si", 0.5, 0.0, 0.2543], ["Si", 0.75, 0.25, 0.2543], ["Si", 0.5, 0.5, 0.2543], ["Si", 0.75, 0.75, 0.2543], ["Si", 0.125, 0.375, 0.212], ["Si", 0.375, 0.125, 0.212], ["Si", 0.125, 0.875, 0.212], ["Si", 0.375, 0.625, 0.212], ["Si", 0.625, 0.375, 0.212], ["Si", 0.875, 0.125, 0.212], ["Si", 0.625, 0.875, 0.212], ["Si", 0.875, 0.625, 0.212], ["Si", 0.0, 0.25, 0.1696], ["Si", 0.25, 0.0, 0.1696], ["Si", 0.0, 0.75, 0.1696], ["Si", 0.25, 0.5, 0.1696], ["Si", 0.5, 0.25, 0.1696], ["Si", 0.75, 0.0, 0.1696], ["Si", 0.5, 0.75, 0.1696], ["Si", 0.75, 0.5, 0.1696], ["Si", 0.125, 0.125, 0.1272], ["Si", 0.375, 0.375, 0.1272], ["Si", 0.125, 0.625, 0.1272], ["Si", 0.375, 0.875, 0.1272], ["Si", 0.625, 0.125, 0.1272], ["Si", 0.875, 0.375, 0.1272], ["Si", 0.625, 0.625, 0.1272], ["Si", 0.875, 0.875, 0.1272], ["Si", 0.9964, 0.002, 0.0829], ["Si", 0.2455, 0.2491, 0.0853], ["Si", 0.0008, 0.4987, 0.083], ["Si", 0.2478, 0.7543, 0.0817], ["Si", 0.5002, 0.9978, 0.0868], ["Si", 0.7504, 0.2454, 0.0855], ["Si", 0.498, 0.5033, 0.0826], ["Si", 0.7459, 0.7519, 0.0846], ["Si", 0.1145, 0.3573, 0.0389], ["Si", 0.3708, 0.1248, 0.0459], ["Si", 0.1217, 0.8815, 0.0376], ["Si", 0.3801, 0.6303, 0.0377], ["Si", 0.621, 0.3696, 0.0442], ["Si", 0.8656, 0.12, 0.0384], ["Si", 0.6197, 0.874, 0.0426], ["Si", 0.8686, 0.6265, 0.0412], ["Si", 0.9584, 0.2696, 0.9968], ["Si", 0.2685, 0.994, 0.9986], ["Si", 0.0216, 0.7245, 1.0], ["Si", 0.2369, 0.5424, 0.9904], ["Si", 0.512, 0.2303, 0.0031], ["Si", 0.7095, 0.0166, 0.9986], ["Si", 0.4746, 0.7828, 0.997], ["Si", 0.7585, 0.4775, 0.0033], ["Hf", 0.124, 0.6666, 0.904], ["O", 0.2796, 0.2728, 0.6347], ["O", 0.5375, 0.713, 0.6002], ["O", 0.5594, 0.9624, 0.6402], ["O", 0.4004, 0.0865, 0.8048], ["O", 0.5927, 0.4634, 0.5481], ["O", 0.0594, 0.3083, 0.5831], ["Hf", 0.3617, 0.9827, 0.7546], ["O", 0.9852, 0.5814, 0.8768], ["Hf", 0.3653, 0.9099, 0.5138], ["Hf", 0.2156, 0.4147, 0.6072], ["O", 0.0391, 0.5669, 0.7503], ["O", 0.217, 0.9915, 0.7168], ["O", 0.6928, 0.4489, 0.7338], ["O", 0.7166, 0.4744, 0.8833], ["O", 0.745, 0.9058, 0.5485], ["O", 0.8906, 0.3957, 0.7945], ["Hf", 0.8779, 0.8927, 0.5095], ["Hf", 0.95, 0.2205, 0.7857], ["O", 0.6132, 0.128, 0.9898], ["Hf", 0.606, 0.5855, 0.913], ["O", 0.6512, 0.4636, 0.6383], ["Hf", 0.8483, 0.5364, 0.7551], ["Hf", 0.6583, 0.0106, 0.5869], ["Hf", 0.0162, 0.4188, 0.5303], ["O", 0.6246, 0.6252, 0.44], ["O", 0.9288, 0.0312, 0.7859], ["O", 0.7994, 0.7858, 0.4667], ["O", 0.8581, 0.7035, 0.7226], ["O", 0.2638, 0.8649, 0.7934], ["O", 0.1347, 0.1253, 0.437], ["Hf", 0.6442, 0.7279, 0.8196], ["O", 0.8694, 0.2657, 0.6435], ["O", 0.3678, 0.8862, 0.9858], ["O", 0.3651, 0.5224, 0.6255], ["Hf", 0.8749, 0.8712, 0.7493], ["O", 0.2026, 0.8223, 0.8878], ["Hf", 0.8924, 0.0933, 0.6801], ["O", 0.5443, 0.5884, 0.7923], ["O", 0.2373, 0.5722, 0.9408], ["O", 0.4121, 0.1149, 0.7061], ["O", 0.9617, 0.0787, 0.5414], ["O", 0.6976, 0.1807, 0.5659], ["O", 0.4609, 0.78, 0.8397], ["O", 0.2045, 0.6299, 0.836], ["O", 0.4929, 0.2491, 0.5119], ["O", 0.6299, 0.1194, 0.4359], ["Hf", 0.5209, 0.4289, 0.7589], ["Hf", 0.5886, 0.0423, 0.6964], ["Hf", 0.2877, 0.2491, 0.8283], ["O", 0.6712, 0.7397, 0.8819], ["O", 0.7466, 0.2995, 0.4701], ["O", 0.4469, 0.2587, 0.9582], ["Hf", 0.1185, 0.7277, 0.5755], ["O", 0.0069, 0.2147, 0.953], ["Hf", 0.5317, 0.5359, 0.6004], ["O", 0.2879, 0.7994, 0.5677], ["O", 0.136, 0.6316, 0.4388], ["O", 0.3662, 0.4102, 0.8062], ["O", 0.111, 0.6042, 0.0089], ["O", 0.9599, 0.3005, 0.8654], ["O", 0.3119, 0.6234, 0.7573], ["O", 0.9838, 0.4882, 0.4745], ["O", 0.2458, 0.0417, 0.5198], ["Hf", 0.8723, 0.4642, 0.8542], ["O", 0.2747, 0.7962, 0.4744], ["O", 0.0003, 0.7973, 0.5387], ["Hf", 0.3504, 0.3447, 0.4972], ["O", 0.9185, 0.218, 0.7261], ["O", 0.5601, 0.2613, 0.7794], ["O", 0.8201, 0.0484, 0.6209], ["O", 0.4347, 0.9889, 0.9029], ["Hf", 0.7476, 0.3669, 0.6772], ["O", 0.7855, 0.6075, 0.8101], ["Hf", 0.1502, 0.7056, 0.7801], ["O", 0.1292, 0.2941, 0.5026], ["Hf", 0.6597, 0.3139, 0.5244], ["O", 0.0931, 0.5507, 0.5686], ["O", 0.0215, 0.7398, 0.9495], ["O", 0.9563, 0.0371, 0.8794], ["O", 0.8934, 0.4805, 0.6912], ["O", 0.236, 0.0801, 0.8641], ["O", 0.531, 0.7548, 0.9492], ["Hf", 0.0972, 0.118, 0.5021], ["O", 0.0624, 0.7526, 0.6336], ["O", 0.2769, 0.9726, 0.6345], ["O", 0.487, 0.9468, 0.5624], ["O", 0.7156, 0.9554, 0.951], ["O", 0.8601, 0.3803, 0.9847], ["O", 0.5232, 0.9231, 0.7408], ["Hf", 0.3158, 0.5947, 0.6938], ["O", 0.2278, 0.2866, 0.8882], ["Hf", 0.355, 0.1632, 0.9169], ["Hf", 0.4183, 0.8444, 0.6146], ["O", 0.1327, 0.2347, 0.7982], ["O", 0.6735, 0.5389, 0.967], ["O", 0.6525, 0.9974, 0.8605], ["O", 0.9688, 0.9224, 0.6975], ["O", 0.24, 0.0763, 0.957], ["O", 0.2967, 0.4106, 0.5521], ["O", 0.4689, 0.9659, 0.4684], ["O", 0.222, 0.3984, 0.0033], ["Hf", 0.0178, 0.6157, 0.6891], ["O", 1.0, 0.8012, 0.7871], ["O", 0.8526, 0.3506, 0.5459], ["O", 0.0764, 0.0898, 0.6601], ["O", 0.7587, 0.9907, 0.7126], ["O", 0.4351, 0.4618, 0.7079], ["O", 0.353, 0.7542, 0.6657], ["Hf", 0.2599, 0.1254, 0.6667], ["O", 0.9815, 0.9922, 0.4667], ["O", 0.7701, 0.1718, 0.8212], ["O", 0.1631, 0.5195, 0.6661], ["O", 0.4389, 0.4717, 0.4645], ["O", 0.7452, 0.8644, 0.7975], ["O", 0.4659, 0.2294, 0.8665], ["Hf", 0.381, 0.5879, 0.8275], ["Hf", 0.0595, 0.1814, 0.8958], ["Hf", 0.135, 0.8884, 0.6733], ["O", 0.6641, 0.2044, 0.6861], ["Hf", 0.8318, 0.0055, 0.8375], ["O", 0.4565, 0.551, 0.8818], ["Hf", 0.5943, 0.8982, 0.9109], ["Hf", 0.8949, 0.2042, 0.5854], ["O", 0.1473, 0.7391, 0.7121], ["Hf", 0.575, 0.152, 0.8266], ["Hf", 0.3141, 0.9113, 0.8543]]}, "structure_after_r2scan": {"lattice_angstrom": [[10.88, 0.0, 0.0], [0.0, 10.88, 0.0], [0.0, 0.0, 32.081]], "sites_fractional": [["Si", 0.028, 0.0307, 0.4177], ["Si", 0.2534, 0.2406, 0.4239], ["Si", 0.0322, 0.5263, 0.4284], ["Si", 0.2392, 0.7382, 0.4291], ["Si", 0.5251, 0.0177, 0.424], ["Si", 0.722, 0.2359, 0.424], ["Si", 0.5197, 0.5294, 0.4252], ["Si", 0.734, 0.7268, 0.4266], ["Si", 0.1327, 0.3793, 0.3844], ["Si", 0.38, 0.122, 0.3813], ["Si", 0.1315, 0.8746, 0.3829], ["Si", 0.3782, 0.6353, 0.3835], ["Si", 0.6206, 0.3803, 0.3825], ["Si", 0.8749, 0.1367, 0.3821], ["Si", 0.6304, 0.8719, 0.3836], ["Si", 0.8791, 0.6211, 0.3854], ["Si", 0.0046, 0.2579, 0.3398], ["Si", 0.2532, 0.9996, 0.339], ["Si", 0.9992, 0.7502, 0.3408], ["Si", 0.255, 0.5041, 0.3405], ["Si", 0.4999, 0.2525, 0.3391], ["Si", 0.7532, 0.0005, 0.3403], ["Si", 0.5024, 0.7544, 0.3394], ["Si", 0.7532, 0.4999, 0.3403], ["Si", 0.125, 0.125, 0.2967], ["Si", 0.375, 0.375, 0.2967], ["Si", 0.125, 0.625, 0.2967], ["Si", 0.375, 0.875, 0.2967], ["Si", 0.625, 0.125, 0.2967], ["Si", 0.875, 0.375, 0.2967], ["Si", 0.625, 0.625, 0.2967], ["Si", 0.875, 0.875, 0.2967], ["Si", 0.0, 0.0, 0.2543], ["Si", 0.25, 0.25, 0.2543], ["Si", 0.0, 0.5, 0.2543], ["Si", 0.25, 0.75, 0.2543], ["Si", 0.5, 0.0, 0.2543], ["Si", 0.75, 0.25, 0.2543], ["Si", 0.5, 0.5, 0.2543], ["Si", 0.75, 0.75, 0.2543], ["Si", 0.125, 0.375, 0.212], ["Si", 0.375, 0.125, 0.212], ["Si", 0.125, 0.875, 0.212], ["Si", 0.375, 0.625, 0.212], ["Si", 0.625, 0.375, 0.212], ["Si", 0.875, 0.125, 0.212], ["Si", 0.625, 0.875, 0.212], ["Si", 0.875, 0.625, 0.212], ["Si", 0.0, 0.25, 0.1696], ["Si", 0.25, 0.0, 0.1696], ["Si", 0.0, 0.75, 0.1696], ["Si", 0.25, 0.5, 0.1696], ["Si", 0.5, 0.25, 0.1696], ["Si", 0.75, 0.0, 0.1696], ["Si", 0.5, 0.75, 0.1696], ["Si", 0.75, 0.5, 0.1696], ["Si", 0.125, 0.125, 0.1272], ["Si", 0.375, 0.375, 0.1272], ["Si", 0.125, 0.625, 0.1272], ["Si", 0.375, 0.875, 0.1272], ["Si", 0.625, 0.125, 0.1272], ["Si", 0.875, 0.375, 0.1272], ["Si", 0.625, 0.625, 0.1272], ["Si", 0.875, 0.875, 0.1272], ["Si", 0.9982, 0.0013, 0.0821], ["Si", 0.2464, 0.2485, 0.0853], ["Si", 0.0023, 0.4994, 0.0828], ["Si", 0.2502, 0.7531, 0.0821], ["Si", 0.4998, 0.9991, 0.0862], ["Si", 0.7502, 0.2444, 0.0849], ["Si", 0.498, 0.5024, 0.0835], ["Si", 0.7481, 0.7503, 0.084], ["Si", 0.1174, 0.3563, 0.0393], ["Si", 0.373, 0.1225, 0.0454], ["Si", 0.1234, 0.8811, 0.0377], ["Si", 0.3806, 0.6296, 0.0377], ["Si", 0.6211, 0.3689, 0.0448], ["Si", 0.8664, 0.1186, 0.0379], ["Si", 0.6198, 0.8744, 0.0425], ["Si", 0.8696, 0.6255, 0.0412], ["Si", 0.9629, 0.2681, 0.9968], ["Si", 0.2734, 0.9914, 0.9985], ["Si", 0.0222, 0.7232, 0.9995], ["Si", 0.2394, 0.5435, 0.9908], ["Si", 0.5114, 0.2286, 0.0035], ["Si", 0.7115, 0.0163, 0.9985], ["Si", 0.4788, 0.7798, 0.9973], ["Si", 0.7608, 0.4744, 0.0043], ["Hf", 0.1282, 0.6645, 0.9039], ["O", 0.2957, 0.2672, 0.6344], ["O", 0.5527, 0.7082, 0.602], ["O", 0.5705, 0.9593, 0.6417], ["O", 0.4033, 0.0866, 0.8057], ["O", 0.603, 0.4602, 0.5494], ["O", 0.0695, 0.3068, 0.5851], ["Hf", 0.3673, 0.9823, 0.7553], ["O", 0.9943, 0.5684, 0.8779], ["Hf", 0.3759, 0.9037, 0.5147], ["Hf", 0.2284, 0.4118, 0.6082], ["O", 0.0473, 0.5668, 0.7498], ["O", 0.2231, 0.991, 0.717], ["O", 0.7012, 0.4445, 0.7353], ["O", 0.7227, 0.4678, 0.8832], ["O", 0.7553, 0.906, 0.5483], ["O", 0.9032, 0.3959, 0.7935], ["Hf", 0.8884, 0.8899, 0.5093], ["Hf", 0.9594, 0.218, 0.7871], ["O", 0.6149, 0.1277, 0.9886], ["Hf", 0.6125, 0.5785, 0.9133], ["O", 0.6604, 0.4573, 0.6396], ["Hf", 0.8545, 0.5376, 0.7559], ["Hf", 0.6702, 0.008, 0.5872], ["Hf", 0.0292, 0.4145, 0.5314], ["O", 0.6271, 0.6266, 0.4419], ["O", 0.9365, 0.0306, 0.787], ["O", 0.8033, 0.7907, 0.4668], ["O", 0.8639, 0.7028, 0.7225], ["O", 0.2701, 0.8665, 0.7941], ["O", 0.1357, 0.1317, 0.4372], ["Hf", 0.6503, 0.7254, 0.8205], ["O", 0.8834, 0.2658, 0.6444], ["O", 0.3745, 0.8841, 0.9853], ["O", 0.3738, 0.521, 0.6275], ["Hf", 0.8845, 0.8685, 0.7498], ["O", 0.2119, 0.8199, 0.8893], ["Hf", 0.8995, 0.0954, 0.6805], ["O", 0.5537, 0.5836, 0.7933], ["O", 0.2402, 0.5718, 0.941], ["O", 0.4201, 0.1123, 0.7065], ["O", 0.9701, 0.0758, 0.5425], ["O", 0.7089, 0.1765, 0.5662], ["O", 0.4683, 0.7768, 0.839], ["O", 0.2107, 0.6312, 0.8361], ["O", 0.5032, 0.2473, 0.5105], ["O", 0.6323, 0.119, 0.4349], ["Hf", 0.5269, 0.4235, 0.7602], ["Hf", 0.5976, 0.0398, 0.6977], ["Hf", 0.2948, 0.2443, 0.8291], ["O", 0.6788, 0.7342, 0.8828], ["O", 0.7528, 0.2974, 0.469], ["O", 0.4459, 0.2637, 0.9592], ["Hf", 0.1304, 0.7246, 0.5754], ["O", 0.016, 0.2171, 0.9526], ["Hf", 0.5417, 0.531, 0.6019], ["O", 0.3012, 0.7893, 0.5684], ["O", 0.1347, 0.6334, 0.4391], ["O", 0.3772, 0.404, 0.8065], ["O", 0.1151, 0.6074, 0.0086], ["O", 0.9719, 0.2903, 0.863], ["O", 0.3217, 0.6221, 0.758], ["O", 0.992, 0.4819, 0.4752], ["O", 0.2516, 0.0299, 0.5207], ["Hf", 0.88, 0.4554, 0.8542], ["O", 0.2905, 0.7882, 0.4738], ["O", 0.0152, 0.794, 0.5367], ["Hf", 0.3613, 0.3442, 0.498], ["O", 0.9228, 0.2183, 0.7276], ["O", 0.5704, 0.254, 0.7779], ["O", 0.828, 0.0456, 0.6215], ["O", 0.4419, 0.9851, 0.9017], ["Hf", 0.7585, 0.3641, 0.6785], ["O", 0.7946, 0.6033, 0.8115], ["Hf", 0.1585, 0.7029, 0.7791], ["O", 0.1444, 0.2907, 0.5051], ["Hf", 0.6707, 0.3116, 0.5244], ["O", 0.1061, 0.5476, 0.5688], ["O", 0.0219, 0.7357, 0.9488], ["O", 0.9615, 0.033, 0.88], ["O", 0.9002, 0.483, 0.6912], ["O", 0.2358, 0.0755, 0.8655], ["O", 0.5356, 0.7471, 0.9496], ["Hf", 0.1062, 0.1132, 0.5029], ["O", 0.0714, 0.7484, 0.6335], ["O", 0.2872, 0.9665, 0.6351], ["O", 0.4968, 0.9445, 0.5634], ["O", 0.7177, 0.9523, 0.9514], ["O", 0.8639, 0.3784, 0.9849], ["O", 0.5308, 0.9246, 0.7432], ["Hf", 0.3245, 0.5921, 0.6937], ["O", 0.238, 0.2819, 0.8886], ["Hf", 0.3631, 0.1617, 0.9172], ["Hf", 0.4328, 0.8391, 0.6159], ["O", 0.1427, 0.2283, 0.7965], ["O", 0.6752, 0.533, 0.9681], ["O", 0.6552, 0.9897, 0.8592], ["O", 0.9785, 0.9227, 0.6978], ["O", 0.2459, 0.0717, 0.9559], ["O", 0.3122, 0.4089, 0.5532], ["O", 0.4757, 0.9672, 0.4688], ["O", 0.2188, 0.3998, 0.0027], ["Hf", 0.0247, 0.6149, 0.6883], ["O", 0.0092, 0.7982, 0.7879], ["O", 0.8642, 0.3454, 0.5458], ["O", 0.085, 0.089, 0.6587], ["O", 0.7689, 0.9913, 0.715], ["O", 0.4409, 0.4575, 0.709], ["O", 0.3714, 0.7504, 0.6673], ["Hf", 0.2696, 0.1208, 0.6669], ["O", 0.9861, 0.995, 0.4667], ["O", 0.776, 0.1681, 0.8231], ["O", 0.1675, 0.5151, 0.6661], ["O", 0.4434, 0.4714, 0.4649], ["O", 0.756, 0.859, 0.7987], ["O", 0.4736, 0.2238, 0.8669], ["Hf", 0.3878, 0.5862, 0.8274], ["Hf", 0.0677, 0.1732, 0.8963], ["Hf", 0.1413, 0.8884, 0.6732], ["O", 0.68, 0.1983, 0.685], ["Hf", 0.8368, 0.0013, 0.8383], ["O", 0.4616, 0.5471, 0.8817], ["Hf", 0.5988, 0.8905, 0.911], ["Hf", 0.9062, 0.2036, 0.5866], ["O", 0.1578, 0.7382, 0.7113], ["Hf", 0.5831, 0.1485, 0.8265], ["Hf", 0.3197, 0.9098, 0.855]]}, "definitions": "The barrier for holes is the channel's valence edge less the insulator's, and that for electrons is the insulator's conduction edge less the channel's. By our own rule, the glass's valence edge passes over one filled level for every 20 anions, which in oxides usually puts it 0.2 to 0.7 eV under the highest, and with nitrogen can put it further. Its conduction edge passes over up to as many empty levels that are spread over fewer than ten atoms.", "run_times": ["r²SCAN and HSE06 on the channel's crystal in our DFT code (8 atoms): 26 s on 16 vCPUs (Intel Xeon).", "melt, quench and vibrations of the glass with PET-MAD, 6 runs (99 atoms): 858 to 1,550 s each on 4 vCPUs (AMD EPYC, Intel Xeon).", "r²SCAN relaxation of the glass in our DFT code, 6 runs (99 atoms): 121 to 575 s each on 16 vCPUs (AMD EPYC, Intel Xeon).", "levels of the glass in our DFT code, once with HSE06 and twice with dielectric-dependent PBE0, 6 runs (99 atoms): 457 to 883 s each on 16 vCPUs (AMD EPYC, Intel Xeon).", "melt and quench of the insulator on the channel with PET-MAD, 10 runs (215 atoms): 598 to 1,640 s each on 16 vCPUs (AMD EPYC, Intel Xeon).", "r²SCAN dynamics of the stack in our DFT code, 390 runs (215 atoms): 510 to 4,193 s each on 16 vCPUs (AMD EPYC, Intel Xeon).", "r²SCAN relaxation of the stack in our DFT code, 20 runs (215 atoms): 111 to 250 s each on 16 vCPUs (AMD EPYC, Intel Xeon)."]}